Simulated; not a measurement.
{"formula": "Ca2Pt2Si", "space_group": "C2/c", "property": "orbital make-up of the electronic states", "method": {"name": "r²SCAN, with Löwdin's projections of the states", "program": "our DFT code", "known_error": "In our tests on 61 crystals, our DFT code and VASP agreed within 0.05 eV on a centre and 1 point on a share nine times in ten, but another choice of orbitals often changes a share by 10 to 60% of itself, and typically moves a centre by 0.1 eV, or by 0.3 for an early metal's d and 0.7 for a metal's p."}, "notes": ["Our DFT code projects the states on free atoms' orbitals, made orthogonal by Löwdin's method, and our own script averages over energy, so counts and shares are approximate.", "A shell's centre is the mean energy of the middle 80% of its filled states, over all its element's atoms, and its marks are the means around their 10% and 90% points. Its count includes its share of the bonds, so a formally empty shell has one too.", "Energies are from the Fermi level, and states are counted down to −12 eV, or −17 for Si 3p. A shell may have gaps between its marks, so its centre is a mean and needn't be a level. Weight in a distant band can pull a mark far out, and the centre too.", "Densities of states are of both spins, and are converged to about 5%, except beside narrow peaks and in dips. Those at the Fermi level are averaged over about 0.1 eV, so beside a steep edge they take in its tail.", "The rest of the states lies in shells that aren't named, such as most elements' outer s, or in no orbital, as between the atoms. Most metals' empty p shells aren't projected on, so their neighbours' counts and shares take in part of that weight.", "The empty d shell of Ca is projected on for the shares, and not for the counts.", "The d shell of Ca is wide enough to take in part of the neighbours' states, so its weight at the Fermi level can be too high.", "These states are calculated without spin–orbit coupling, which would split Pt 5d."], "values": {"filled_shells": {"Pt 5d": {"electrons_per_atom": 9.2, "centre_eV": -3.83, "lower_mark_eV": -5.5, "upper_mark_eV": -2.3}, "Si 3p": {"electrons_per_atom": 3.3, "centre_eV": -3.6, "lower_mark_eV": -6.3, "upper_mark_eV": -0.7}}, "states_at_the_fermi_level_per_eV_per_atom": 0.42, "mean_states_per_eV_per_atom_in_ranges_from_the_fermi_level": {"−1.5 to 0 eV": 0.33, "−0.3 to 0 eV": 0.36, "0 to 0.3 eV": 0.42, "0 to 1.5 eV": 0.52}, "shares_at_the_fermi_level_percent": {"Ca 3d": 29, "Si 3p": 26, "Pt 5d": 19, "the rest": 26}, "states_at_the_fermi_level_per_eV_per_atom_of_its_element": {"Ca 3d": 0.3, "Pt 5d": 0.2, "Si 3p": 0.55}}, "structure": {"cell": {"a": 9.558, "b": 5.687, "c": 7.744, "beta": 101.08}, "sites": [["Ca", "8f", 0.1532, 0.1245, 0.1529], ["Pt", "8f", 0.1244, 0.367, 0.5037], ["Si", "4e", 0, 0.5963, 0.25]], "relaxed_in": "r²SCAN", "starting_structure": "a calculated one from the Open Quantum Materials Database"}, "ground_state": {"method": "r²SCAN", "program": "our DFT code", "energy_above_hull_meV_per_atom": 0, "magnetic_order": "none"}, "notes_on_the_results": {"notes": ["Within 1.5 eV of the Fermi level the density of states, per eV and atom and averaged over about 0.1 eV, is highest (0.86) at the upper end of that range. Within 1.5 eV of the Fermi level it is lowest (0.15) at −0.65 eV."]}, "run_times": {"this_property": ["Our DFT code, r²SCAN single point with density of states, 2 runs (10 atoms, 245 k-points, 1,764-point k-mesh for the density of states): 36 to 39 s each on 16 vCPUs (AMD EPYC).", "Of these, the runs added for the analysis of the shells (methods run: r²SCAN) used 9.6 vCPU-minutes.", "Of these, the runs added for the analysis of the Fermi level (methods run: r²SCAN) used 10 vCPU-minutes.", "A calculation may also rest on runs that weren't added for it."]}}